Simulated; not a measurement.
{"formula": "KNaPb2Cl6", "space_group": "R3", "property": "spin–orbit splittings at the band edges", "method": {"name": "r²SCAN with spin–orbit coupling", "program": "dft", "known_error": "In our tests on 11 semiconductors with no atom heavier than tellurium, r²SCAN's split-off energies were typically 5% under the measured ones (in Carrier and Wei, arXiv:cond-mat/0403409), while its gaps are usually too narrow, and its spin splittings have had only one test against measurement (Sakano et al., arXiv:1205.3005)."}, "notes": ["The bands, and so the gap, were made self-consistent with spin–orbit coupling, with no atom moved.", "Coordinates of k are in the reciprocal axes of the conventional cell.", "The remaining notes are on the crystal's structure and ground state.", "Without spin–orbit coupling, the gap in r²SCAN+rVV10 of a halide of Tl or Pb is typically about 10% too narrow.", "With spin–orbit coupling a gap in r²SCAN+rVV10 is usually too narrow, so it needn't be nearer the real one than the gap without."], "values": {"r²SCAN_gap_without_the_coupling_eV": 3.82, "r²SCAN_gap_with_the_coupling_eV": 2.74, "valence_top_at": "near k = (0.02, 0, 0.02)", "conduction_bottom_at": "near k = (0.12, −0.04, 0.04)", "valence_spin_splitting_meV": 7, "valence_spin_splitting_coefficient_α_eV_Å": 0.18, "conduction_spin_splitting_meV": 220, "conduction_spin_splitting_coefficient_α_eV_Å": 1.1}, "structure": {"cell": {"a": 7.417, "c": 19.054}, "sites": [["K", "3a", 0, 0, 0], ["Na", "3a", 0, 0, 0.4883], ["Pb", "3a", 0, 0, 0.2836], ["Pb", "3a", 0, 0, 0.7908], ["Cl", "9b", -0.011, 0.3007, 0.8849], ["Cl", "9b", 0.037, 0.6374, 0.0529]], "relaxed_in": "r²SCAN+rVV10", "starting_structure": "a calculated one from the Alexandria database"}, "ground_state": {"method": "r²SCAN+rVV10", "program": "dft", "energy_above_hull_meV_per_atom": 61, "magnetic_order": "none"}, "notes_on_the_results": {"notes": ["Without the coupling, neither edge is a threefold level that lies clear of the other bands, so no split-off energy is given.", "Spins at the valence edge: the band's two branches lie 7.4 meV apart. The edge lies 0.021 Å⁻¹ from Γ, where time reversal makes them meet, and 1.3 meV higher than the band there. Near Γ they part by 2αk, with a linear coefficient α of 0.18 eV Å across [0 0 1] and next to nothing along it. The spins circle round the point at right angles to k, in Rashba's pattern. Their component along any one axis makes up at most 50% of their squared length, with each direction of k weighted by its splitting squared. Rashba's pattern makes up 94% of the spins' squared length, with the same weights.", "Spins at the conduction edge: the band's two branches lie 221 meV apart. The edge lies 0.109 Å⁻¹ from Γ, where time reversal makes them meet, and 62 meV lower than the band there. Near Γ they part by 2αk, with a linear coefficient α of 1.10 eV Å across [0 0 1] and 0.72 along it. The spins mix Rashba's pattern with a radial one. Their component along any one axis makes up at most 61% of their squared length, with each direction of k weighted by its splitting squared. But the spin–orbit field that splits the branches keeps less to one axis than the spins do, since they follow it more fully along some axes than along others. The field's share, which is the largest α² over the sum of α² along α's three principal axes, is 41%, and counts as the overall share. Rashba's pattern makes up 38% of the spins' squared length, with the same weights."]}, "run_times": {"this_property": ["r²SCAN single point, 2 runs (10 atoms): 8 s (3×3×3 k-mesh) and 18 s (5×5×5 k-mesh) on 4 vCPUs (Intel Xeon).", "r²SCAN single point with band energies, 5 runs (10 atoms, 3×3×3 k-mesh): from 15 s (bands at 18 k-points) to 26 s (bands at 41 k-points) on 4 vCPUs (Intel Xeon), summing to 1.7 min.", "r²SCAN+SOC single point with band energies (10 atoms, 3×3×3 k-mesh, with a search for the band edges over many further k-points): 41 s on 16 vCPUs (Intel Xeon).", "Together these used 19 vCPU-minutes."]}}